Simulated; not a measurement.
{"formula": "PbCd(SeO4)2", "space_group": "R-3", "property": "Bader charges", "method": {"name": "r²SCAN, with Bader's analysis of the density", "program": "our DFT code", "known_error": "In our tests on over 100 crystals, our DFT code's and VASP's mean charges of an element differed by 0.01 e in the median, and by about 0.3 e at most, in perchlorates, where our DFT code's match a calculation with all the electrons."}, "notes": ["A Bader charge is not an oxidation state: in a salt it's usually smaller, and in an alloy it also counts how the atoms share the space.", "Our own script averages the atoms' charges, and gives any maximum of the density on a bond between two like atoms of a non-metal or metalloid to those atoms.", "The values leave out spin–orbit coupling.", "The remaining notes are on the crystal's structure and ground state.", "The gap in r²SCAN is typically 20 to 30% too narrow, by our tests.", "With spin–orbit coupling a gap in r²SCAN is usually too narrow, so it needn't be nearer the real one than the gap without."], "structure": {"cell": {"a": 5.106, "c": 22.024}, "sites": [["Pb", "3a", 0, 0, 0], ["Cd", "3b", 0, 0, 0.5], ["Se", "6c", 0, 0, 0.2513], ["O", "6c", 0, 0, 0.3261], ["O", "18f", 0.014, 0.3704, 0.4378]], "relaxed_in": "r²SCAN", "starting_structure": "a calculated one from the Alexandria database"}, "values": {"mean_charges_e": {"Pb": 1.55, "Cd": 1.46, "Se": 2.93, "O": -1.11}, "mean_basin_volumes_Å3": {"Pb": 21.2, "Cd": 14.3, "Se": 8.1, "O": 14.3}}, "ground_state": {"method": "r²SCAN", "program": "our DFT code", "energy_above_hull_meV_per_atom": 38, "magnetic_order": "none"}, "run_times": {"this_property": ["Our DFT code, r²SCAN single point with Bader charges (12 atoms, 256 k-points): 39 s on 4 vCPUs (Intel Xeon)."]}}